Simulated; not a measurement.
{"property": "capture of carriers at a defect's level", "host": "monoclinic HfO₂", "formula": "HfO2", "space_group": "P2_1/c", "defect": "C on a site of O next to Mg on a site of Hf", "symbol": "C_O–Mg_Hf", "level": "(+2/+1)", "lies_on": "site 2 of O's 2 kinds (3 Hf at a mean 2.08 Å in the crystal)", "series": ["Capture at the levels of C_O–Mg_Hf in monoclinic HfO₂", "Capture at the (+2/+1) level of C_O in monoclinic HfO₂, alone and with a neighbouring defect", "Capture at the (+2/+1) level of Mg_Hf in monoclinic HfO₂, alone and with a neighbouring defect"], "method": "Every value is calculated by DFT, and not measured, in our plane-wave PAW DFT code. Each is under its method's name: the screened hybrid HSE06; DD-r²SCAN, which is r²SCAN with a share of 1/ε∞ = 0.22 of unscreened exact exchange; the middle-range hybrid HISS; or plain r²SCAN, whose gap is too narrow. The cell has 144 sites, on r²SCAN's lattice, with one mean-value k-point and smooth cutoffs centred on 510 eV (HSE06 and HISS) and 540 eV (DD-r²SCAN and r²SCAN). Each charge's start came from a search of many sites, shapes and spins in r²SCAN and HSE06, on an earlier build. HSE06 relaxed those starts. To find two states that a downhill path joins, one charge's structure is then given the other charge and relaxed. Each method relaxed both states at those spins, and followed each along the line through the minima, with closed shells kept unpolarised. Lower electronic states were searched for at both minima's structures, and not at the other points. The points take a looser SCF tolerance than the default, which moved a test's energy by under 0.2 meV. Where the carrier leaves its orbital on the defect, the difference of the two curves is extended as a straight line. Levels have Kumagai and Oba's correction (Phys. Rev. B 89, 195205), and count from that method's own band edges. The ions beyond the cell are added, as a second vibration that a point charge displaces, to the relaxation energies, Huang–Rhys factors, light, barriers and cross-sections. Cross-sections follow Alkauskas, Yan and Van de Walle (Phys. Rev. B 90, 075202), on each method's anharmonic curves. All take HSE06's electron–phonon coupling with the bands within 26 meV of the edge, uncorrected for the cell's charge, and a point charge's Sommerfeld factor at HSE06's harmonic mean mass. That analysis is by our own code. There is no spin–orbit coupling, dispersion term, vibrational entropy or narrowing of the gap by vibrations.", "lab_check": {"result": "This kind missed most of the marks that were set before it was compared with measurements. Only its levels passed. The figures are HSE06's, mostly for Si, Ge and GaN, and no gate oxide or silicon nitride was checked.", "levels": "Passed in HSE06 and DD-r²SCAN, and missed in the other two. 55 of 57 were found, and missed by 0.13 eV on average (10% of the gap), and by up to 0.67. DD-r²SCAN's missed by 0.13, HISS's by 0.18 and r²SCAN's by 0.28. Differences within a host missed by 0.14 eV, which is 90% of their mean size, though those over 0.2 eV had the right sign in 93% of pairs. The only three in oxides (Ga₂O₃ and ZnO) were all about 0.4 eV too shallow (34 to 71% of their depth). HSE06's gaps of GaN and AlN are 8% too narrow, and the other hybrids' 5 to 16% too wide. Oxides' gaps may be further off.", "relaxation_energies": "Missed. 20 were too large by 0.17 eV on average (53% of the measured mean), as an offset and not a factor, and the other hybrids' were larger still. In GaN about 0.07 eV of that comes from how the measured ones are defined. Changes within a host were good to 28%, and those over 0.1 eV had the right sign in 96% of pairs. Ten phonon energies were 37% too low, largely as they leave out the ions beyond the cell.", "light": "Missed. All 16 energies were too low, by 0.45 eV on average (17%; DD-r²SCAN's missed by 12% and HISS's by 11%) and by up to 1.3 in ZnO, though changes over 0.2 eV within a host all had the right sign. Ten widths in GaN were within 11% on average, but their order was unreliable.", "cross_sections": "Missed badly. 30 of 44 got a value. The 16 that release under three times their relaxation energy were off by a median factor of 10, and by up to 10⁵. The other 14 were off by a median factor of about 6,000, and by up to 10¹⁰ or more, nearly all too low, as were all 7 at attractive centres.", "barriers": "Missed. The cross-sections' own had a value for only 11, which missed by 0.02 eV on average, or as much as their size. Of the 16 classical barriers on the curves, 8 were under 0.1 eV, and the rest were 0.12 to 2.3 eV. So a high barrier or a small cross-section here doesn't show that the real capture is slow."}, "known_error": "A random sample, of 69 levels of 25 defects, was repeated in HSE06 in a cell about twice as large, at one k-point. In gaps over 2 eV the levels moved by 0.3% of the gap on average, the relaxation energies by 1.5% of their mean and the barriers by 5% of theirs. In narrower gaps those were 1.3%, 7% and 27%, the last mostly in a few cases. Cross-sections typically moved under twofold, but at worst by over 10⁵ (in Ge). By the later, fuller set of those repeats, about one in nine distances between the minima, and one in seven Huang–Rhys factors, moved by 10% or more. Searching 26 crossings in all coordinates changed their barriers by about 20% of their mean, and lowered 5 by over 0.1 eV. In a small cell, VASP's HSE06 repeated 172 sums of the two relaxation energies to 0.3% of their mean in the wider gaps, and to 0.5% in the narrower. In one more it ended in another electronic state, and was 55% higher. A barrier that rests on an extended curve is rough. Searching 61 defects again, with three times the random moves, found a lower state at 7 of their 183 stable charges (4%).", "definitions": "Q is the mass-weighted distance along the straight line from the higher charge's minimum (x = 0) to the lower's (x = 1). A charge's relaxation energy is its energy at the other's structure above its own minimum. Its phonon energy is from the cell's curvature along Q about that minimum, and its Huang–Rhys factor counts the phonons in its relaxation. A barrier on the curves is the least classical energy at which the two states meet, with the carrier at its band's edge. Tunnelling or a crossing off the line can make a real activation energy far lower, and a repulsive centre's field adds to it. Marcus's is (released − λ)²/4λ, for the mean relaxation energy λ, where the two are within twofold. A capture is inverted if it releases more than the final charge's relaxation energy. Light's energies are vertical ones, between the level and that band's edge. They're given where they lie in the gap and both charges keep the carrier on the defect, and don't show that it glows. A width is at half height, for a Gaussian. It takes one vibration along the line for all those in the cell, and so is narrower than they would give wherever soft and stiff ones both take part. A cross-section is for direct capture by many phonons alone, into one final structure, and is the coefficient over √(3kT/m), with the density-of-states mass. It leaves out capture through excited or hydrogen-like states, other vibrations, Auger capture and light, so a real one can be far larger. The carrier is taken to be in its band, though many oxides trap holes by themselves. A host's atom between the sites, with an empty site beside it, has sometimes just swung aside by about 1 Å, with its bonds whole. A small v is a vacancy.", "notes_with_values_in_HSE06_unless_they_name_another_method": ["In this host HSE06 traps a hole with no defect, about 0.11 eV from its band's edge. So a defect binds one only by as much as its level is deeper than that.", "Some of these results are doubtful; see the notes after them."], "band_gap_eV": {"HSE06": 5.72, "DD-r²SCAN": 6.58, "HISS": 6.58, "r²SCAN": 4.59}, "level_above_valence_band_eV": {"HSE06": 3.46, "DD-r²SCAN": 3.8, "HISS": 3.98, "r²SCAN": 2.6}, "distance_between_the_minima_u½Å": {"HSE06": 2.97, "DD-r²SCAN": 2.97, "HISS": 3.0, "r²SCAN": 2.87}, "longest_move_of_an_atom_Å": {"HSE06": 0.21, "DD-r²SCAN": 0.22, "HISS": 0.23, "r²SCAN": 0.19}, "part_of_each_relaxation_energy_from_ions_beyond_the_cell_eV": 0.28, "states": [{"charge": 2, "net_spin_μB": 0, "structure_in_HSE06": "One Mg lies 0.56 Å from a 7-fold site of Hf, with 6 O at 1.96 to 2.46 Å and 1 C at 2.35 Å. One C lies between the sites, with 2 O at 1.29 to 1.32 Å, 1 Mg at 2.35 Å and 2 Hf at 2.41 to 2.61 Å. A 3-fold site of O is empty, 2.50 Å from the Mg and 1.23 Å from the C. Those two atoms are 2.35 Å apart. Of the host's other atoms, these have drawn apart: Hf–O from 2.04 to 2.68 Å.", "relaxation_energy_eV": {"HSE06": 1.63, "DD-r²SCAN": 1.7, "HISS": 1.77, "r²SCAN": 1.53}, "phonon_energy_meV": {"HSE06": 35, "DD-r²SCAN": 36, "HISS": 36, "r²SCAN": 35}, "Huang_Rhys_factor": {"HSE06": 42.0, "DD-r²SCAN": 43.0, "HISS": 45.0, "r²SCAN": 39.0}}, {"charge": 1, "net_spin_μB": 1, "structure_in_HSE06": "One Mg lies 0.51 Å from a 7-fold site of Hf, with 6 O at 1.97 to 2.46 Å and 1 C at 2.16 Å. One C lies between the sites, with 2 O at 1.40 to 1.42 Å, 1 Mg at 2.16 Å and 2 Hf at 2.40 to 2.66 Å. A 3-fold site of O is empty, 2.43 Å from the Mg and 1.11 Å from the C. Those two atoms are 2.16 Å apart.", "relaxation_energy_eV": {"HSE06": 1.53, "DD-r²SCAN": 1.62, "HISS": 1.68, "r²SCAN": 1.44}, "phonon_energy_meV": {"HSE06": 37, "DD-r²SCAN": 38, "HISS": 39, "r²SCAN": 37}, "Huang_Rhys_factor": {"HSE06": 37.0, "DD-r²SCAN": 38.0, "HISS": 40.0, "r²SCAN": 34.0}}], "electron_capture": {"reaction": "C_O–Mg_Hf(+2) + e⁻ → C_O–Mg_Hf(+1)", "centre": "attractive", "energy_released_eV": {"HSE06": 2.26, "DD-r²SCAN": 2.78, "HISS": 2.59, "r²SCAN": 1.99}, "barrier_rests_on_an_extended_curve_in": "DD-r²SCAN and r²SCAN", "barrier_on_the_curves_eV": {"r²SCAN": 0.07}, "Marcus's_barrier_eV": {"HSE06": 0.07, "DD-r²SCAN": 0.19, "HISS": 0.11, "r²SCAN": 0.04}, "emitted_light_eV": {"HSE06": 0.73, "DD-r²SCAN": 1.16, "HISS": 0.91, "r²SCAN": 0.55}, "its_width_at_0_K_eV": {"HSE06": 0.55, "DD-r²SCAN": 0.58, "HISS": 0.59}, "absorbed_light_that_frees_the_carrier_eV": {"HSE06": 3.9, "DD-r²SCAN": 4.47, "HISS": 4.36, "r²SCAN": 3.52}, "doubts_on_the_cross_section": "A value over 2.7e-14 cm² passes what s-wave scattering allows at 300 K, so it only shows that the capture is very fast.", "direct_multiphonon_cross_section_at_300_K_cm²": {"HSE06": 1.6e-14, "DD-r²SCAN": 2.6e-16, "HISS": 5.3e-15, "r²SCAN": 6.1e-14}, "its_range_among_the_hybrids_in_decades": 1.8, "in_HSE06": {"coupling_eV_per_u½Å": 0.027, "coupling_taken_at": "C_O–Mg_Hf(+1)", "Sommerfeld_factor_at_300_K": 21.0, "coefficient_at_300_K_cm³_per_s": 1.5e-07, "cross_section_cm²": {"150 K": 1.6e-14, "450 K": 2e-14}, "its_activation_energy_near_300_K_eV": 0.01}}, "hole_capture": {"reaction": "C_O–Mg_Hf(+1) + h⁺ → C_O–Mg_Hf(+2)", "centre": "repulsive", "energy_released_eV": {"HSE06": 3.46, "DD-r²SCAN": 3.8, "HISS": 3.98, "r²SCAN": 2.6}, "Marcus's_barrier_eV": {"HSE06": 0.55, "DD-r²SCAN": 0.69, "HISS": 0.74, "r²SCAN": 0.21}, "emitted_light_eV": {"HSE06": 1.82, "DD-r²SCAN": 2.11, "HISS": 2.22, "r²SCAN": 1.07}, "its_width_at_0_K_eV": {"HSE06": 0.63, "DD-r²SCAN": 0.64, "HISS": 0.66, "r²SCAN": 0.6}, "absorbed_light_that_frees_the_carrier_eV": {"HSE06": 4.99, "DD-r²SCAN": 5.42, "HISS": 5.67, "r²SCAN": 4.04}, "doubts_on_the_cross_section": "With the coupling at C_O–Mg_Hf(+1) instead, HSE06 gives 1.4e-24 cm².", "direct_multiphonon_cross_section_at_300_K_cm²": {"HSE06": 6.7e-22, "DD-r²SCAN": 1.9e-23, "HISS": 8.7e-24, "r²SCAN": 2e-18}, "its_range_among_the_hybrids_in_decades": 1.9, "in_HSE06": {"coupling_eV_per_u½Å": 0.1, "coupling_taken_at": "C_O–Mg_Hf(+2)", "Sommerfeld_factor_at_300_K": 0.0014, "coefficient_at_300_K_cm³_per_s": 4.4e-15, "cross_section_cm²": {"150 K": 6.9e-24, "450 K": 1.9e-20}, "its_activation_energy_near_300_K_eV": 0.2}}, "agreement_between_methods": {"the_level_lies": {"in the gap's upper half": "HSE06, DD-r²SCAN, HISS and r²SCAN"}, "the_lower_barrier_on_the_curves_is": {"the electron's": "HSE06, DD-r²SCAN, HISS and r²SCAN"}, "the_electron's_capture_is": {"inverted": "HSE06, DD-r²SCAN, HISS and r²SCAN"}, "the_hole's_capture_is": {"inverted": "HSE06, DD-r²SCAN, HISS and r²SCAN"}, "range_of_λ_among_the_hybrids_as_percent_of_its_mean": 9}, "atoms_in_HSE06": {"orbital_that_takes_the_carrier": "By Löwdin's projections at x = 0.5 and one k-point, which can make like atoms differ, it has 51% on C1 (mostly p), 13% on O1 (mostly p), 10% on O2 (mostly p) and 5% on Hf1 (mostly d), and 1% on the half of the atoms that is furthest from the defect.", "bonds_and_near_distances_that_change_most_Å_from_+2_to_+1": ["Hf4–O1 2.678 → 2.422", "Hf3–O1 2.436 → 2.232", "Mg1–C1 2.351 → 2.158", "O1–Mg1 2.216 → 2.330", "O1–C1 1.293 → 1.401", "O2–C1 1.321 → 1.423"], "columns": "atom | place at x = 0, in Å from the defect's middle | move to x = 1, in Å | moments at x = 0 and 1, in μB | Bader charges likewise", "nearest_atoms": ["Mg1 | 1.26 -0.93 -0.11 | -0.05 0.04 0.03 | 0.00 0.06 | 1.75 1.75", "C1 | -0.82 0.14 -0.43 | 0.11 -0.05 0.14 | 0.00 0.49 | 1.11 0.40", "O1 | -0.95 -1.13 -0.18 | -0.14 -0.13 -0.10 | 0.00 0.13 | -1.35 -1.31", "O2 | -0.27 0.28 -1.62 | -0.03 -0.01 -0.02 | 0.00 0.11 | -1.34 -1.29", "O3 | 1.48 -2.27 1.29 | 0.00 0.01 0.01 | 0.00 0.00 | -1.45 -1.45", "O4 | 1.88 -2.32 -1.39 | -0.01 0.01 0.01 | 0.00 0.00 | -1.45 -1.45", "O5 | 2.31 0.41 -1.23 | 0.01 0.00 0.02 | 0.00 0.00 | -1.46 -1.46", "O6 | 1.73 0.35 1.43 | 0.11 0.00 0.06 | 0.00 0.02 | -1.46 -1.45", "Hf1 | -2.29 1.93 0.23 | 0.04 -0.06 -0.03 | 0.00 0.07 | 2.71 2.70", "O7 | -2.90 0.42 -1.18 | -0.08 0.01 -0.02 | 0.00 0.02 | -1.37 -1.39", "Hf2 | 0.36 1.48 2.53 | 0.01 -0.03 -0.03 | 0.00 0.01 | 2.75 2.75", "O8 | -1.38 2.45 2.04 | 0.01 -0.01 -0.01 | 0.00 0.00 | -1.37 -1.38", "Hf3 | -1.83 -1.16 -2.45 | 0.02 0.04 0.07 | 0.00 0.02 | 2.73 2.75", "O9 | -0.85 -0.05 3.10 | 0.00 -0.01 0.00 | 0.00 0.00 | -1.36 -1.36", "Hf4 | -2.23 -3.42 0.36 | 0.04 0.09 -0.04 | 0.00 0.01 | 2.77 2.78"]}, "curves_in_HSE06": {"columns": "x | Q in u½Å | the cell's energy in eV above its own minimum, of C_O–Mg_Hf(+2) | of C_O–Mg_Hf(+1). Brackets mark a point that the curve leaves out, as one charge's electrons are changing their state there or before it, and a dash one that wasn't obtained.", "points": ["-1.50 | -4.45 | 2.604 | –", "-1.09 | -3.24 | 1.396 | –", "-0.70 | -2.09 | 0.590 | (2.642)", "-0.33 | -0.97 | 0.132 | 1.971", "0.00 | 0.00 | 0.000 | 1.250", "0.25 | 0.74 | 0.080 | 0.749", "0.50 | 1.49 | 0.328 | 0.349", "0.75 | 2.23 | 0.750 | 0.091", "1.00 | 2.97 | 1.351 | 0.000", "1.31 | 3.91 | 2.352 | 0.150", "1.62 | 4.83 | 3.604 | 0.606", "1.94 | 5.78 | 5.108 | 1.404", "2.28 | 6.78 | (6.781) | 2.603"]}, "host_crystal": {"primitive_cell_Å": ["5.1136 0.0000 -0.0068", "0.0000 5.1816 0.0000", "-0.8647 0.0000 5.2237"], "supercell_matrix": [[-1, 2, -1], [1, 2, 1], [2, -1, -1]], "nearest_image_Å": 12.4, "means_over_directions_in_r²SCAN": {"optical_permittivity": 4.55, "static_permittivity": 17.6, "mean_longitudinal_optical_phonon_meV": 83}, "masses_of_one_band_and_valley_in_HSE06": {"electron": {"density_of_states": 1.6, "harmonic_mean": 1.3}, "hole": {"density_of_states": 3.1, "harmonic_mean": 2.7}}}, "notes_on_the_results": {"notes_with_values_in_HSE06_unless_they_name_another_method": ["In C_O–Mg_Hf(+2), C has left its site.", "In C_O–Mg_Hf(+1), C has left its site."]}, "run_times": ["HSE06 relaxation and search for lower electronic states in our DFT code, 3 runs (144 atoms): 32 to 38 s each on one H100.", "HSE06 in our DFT code: both charges' relaxations, the points of both curves, and the searches for lower electronic states (144 atoms): 238 s on one H100.", "HSE06 relaxation of the perfect supercell, and band edges in the primitive cell, in our DFT code (144 atoms): 19 s on one H200.", "HSE06 electron–phonon couplings with the band edges in our DFT code (144 atoms): 163 s on one H100.", "DD-r²SCAN in our DFT code: both charges' relaxations, the points of both curves, and the searches for lower electronic states (144 atoms): 280 s on one H100.", "DD-r²SCAN relaxation of the perfect supercell, and band edges in the primitive cell, in our DFT code (144 atoms): 17 s on one H200.", "HISS in our DFT code: both charges' relaxations, the points of both curves, and the searches for lower electronic states (144 atoms): 281 s on one H100.", "HISS relaxation of the perfect supercell, and band edges in the primitive cell, in our DFT code (144 atoms): 49 s on one H200.", "r²SCAN in our DFT code: both charges' relaxations, the points of both curves, and the searches for lower electronic states (144 atoms): 1,284 s on 32 vCPUs (Intel Xeon 6975P-C).", "r²SCAN relaxation of the perfect supercell, and band edges in the primitive cell, in our DFT code (144 atoms): 20 s on 32 vCPUs (AMD EPYC)."]}